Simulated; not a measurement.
{"formula": "LiAg5F6", "space_group": "C2/m", "property": "refractive index and optical absorption", "method": {"name": "r²SCAN by independent particles, moved to HSE06's gap, without excitons, local fields, phonons or spin–orbit coupling", "program": "dft", "known_error": "In our tests on 54 crystals with direct gaps over 1.2 eV, it missed the refractive index measured below the gap by 3% on average, while Abbe numbers were about a quarter too high, and absorption near the edge was often only half the measured."}, "notes": ["The onsets share the error of HSE06's gap. In our tests on 80 compounds of Cu or Ag, HSE06 missed the measured gap by 0.35 eV on average, and was usually too narrow.", "The remaining notes are on the crystal's structure and ground state.", "r²SCAN puts Cu's and Ag's filled d levels too high, so such a compound's gap is typically 1 to 2 eV too narrow, and can close."], "caution": "Some of these results are doubtful; see the notes after them.", "values": {"refractive_index_at_long_wavelengths": 1.9, "electronic_permittivity": 3.61, "refractive_index_at_589_nm": 1.98, "refractive_index_at_589_nm_by_polarisation": {"nearly perpendicular to the bc plane": 1.96, "at 6° from c": 1.98, "along b": 1.99}, "birefringence_at_long_wavelengths": 0.032, "birefringence_at_589_nm": 0.035, "abbe_number": null, "onset_of_direct_absorption_at_1_per_μm_eV": 2.82, "onset_above_band_gap_eV": 1.16, "onset_of_direct_absorption_at_10_per_μm_eV": 3.55, "direct_absorption_at_589_nm_per_μm": 0.34, "efficiency_of_an_ideal_solar_cell_0.5_μm_thick_by_direct_absorption_percent": 9.5}, "structure": {"cell": {"a": 6.212, "b": 9.752, "c": 5.561, "beta": 108.92}, "sites": [["Li", "2a", 0, 0, 0], ["Ag", "2d", 0, 0.5, 0.5], ["Ag", "4g", 0, 0.3485, 0], ["Ag", "4h", 0, 0.1917, 0.5], ["F", "4i", 0.1957, 0, 0.7577], ["F", "8j", 0.2122, 0.1453, 0.2139]], "relaxed_in": "r²SCAN", "starting_structure": "a calculated one from the Alexandria database"}, "ground_state": {"method": "r²SCAN", "program": "dft", "energy_above_hull_meV_per_atom": 28, "magnetic_order": "none"}, "notes_on_the_results": {"notes": ["Every transition is moved up by 1.29 eV, which makes the least direct gap 1.68 eV, as in HSE06. That is also its band gap, to within 0.02 eV.", "The transition across r²SCAN's least direct gap, at Γ, is forbidden or nearly so: its Kane energy 2|p|²/m is under 0.01 eV. The first transition at that point whose mean Kane energy is 1 eV or more lies 2.87 eV higher.", "Direct absorption that is under 1 per μm, but can still matter in a thick piece, begins at the least direct gap of 1.68 eV.", "Some polarisation reaches 1 per μm at 2.63 eV, and at 3.03 eV all of them do, a spread of 0.39 eV. The first polarisation lies along b and the last at 41° from a, 90° apart.", "Up to 9 eV, the mean ε₂, smoothed by 0.1 eV, has peaks of 1.7 at 4.1 eV and 2.2 at 5.7 eV.", "Light of 589 nm lies above the direct gap, so the index there is the real part of a complex one, which we haven't tested and which can change fast with the wavelength. The mean index rises by 0.0645 from 656 to 486 nm, for an Abbe number of 15.2, which doesn't count, since the crystal absorbs at or near those wavelengths.", "Sunlight (AM1.5G) offers 23.5 mA/cm² above the band gap of 1.67 eV, of which a film 500 nm thick on a mirror, with no reflection at its front, absorbs 7.7. With only the radiative loss of a perfect absorber with that gap, a film's efficiency would be 9.5%. That is as uncertain as the absorption near the edge.", "The shift exceeds the gap that it corrects, so the strength of the absorption near the edge is uncertain."]}, "run_times": {"this_property": ["HSE06 single point with band energies (12 atoms, 105 k-points, bands at 8 k-points): 24 s on 16 vCPUs (AMD EPYC).", "r²SCAN single point with independent-particle optics (12 atoms, 216 k-points, 108-point k-mesh for the optics, 106 bands, k·p interpolation between the k-points): 1.9 min on 4 vCPUs (Intel Xeon).", "r²SCAN single point with independent-particle optics (12 atoms, 216 k-points, 1 k-point for the optics, 15 empty bands): 51 s on 4 vCPUs (Intel Xeon).", "Together these used 18 vCPU-minutes."]}}